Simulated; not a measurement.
{"molecule": "GaBr3(OMe2)", "what": "The cross section and rate for the ionisation of tribromo(dimethyl ether)gallium by electrons, with its polarisability, in the gas", "formula": "C2H6Br3GaO", "ligands": {"OMe2": "dimethyl ether"}, "about": "Each species is calculated as one molecule in vacuum, in its lowest form found. Molecules are chosen to fill series, and some have never been made.", "series": ["The ions of MBr3(OMe2), in the gas", "The ions of Ga(OMe2)X3, in the gas", "The ions of GaBr3L (L neutral), in the gas"], "method": {"structure": "The lowest form found of the neutral, a singlet, from starts that the learned potential OrbMol-v2 proposed. It was relaxed in ωB97X-D3(BJ), in PySCF.", "cross_section": "The binary-encounter-Bethe (BEB) model of Kim and Rudd (Phys. Rev. A 50, 3954), a formula with no fitted constant, on the binding and kinetic energies of Hartree–Fock orbitals from PySCF 2.15.1. Those are in def2-TZVP. The level with the largest share (88%) of the orbital that ωB97X-D3(BJ)'s ion lacks is moved to ωB97M-V's vertical ionisation energy, as is any that lies above that, and the others keep Hartree–Fock's energies, which are often too deep. The rates depend strongly on those levels, so they're rougher than the peak. It's the total over all the ions that a collision gives, but leaves out excitation followed by autoionisation. Orbitals of like energies are listed together. Atoms beyond Ne have that basis uncontracted, and SBKJC core potentials, after Huo and Kim (Chem. Phys. Lett. 319, 576). Ionisation from those cores is left out.", "on_G₀W₀'s_levels": "The same sum, on ωB97X-D3(BJ)'s orbitals in that basis, with their binding energies from PySCF's G₀W₀ (density-fitted, by analytic continuation), and with no level moved. Each estimates a band of the photoelectron spectrum, without spin–orbit coupling, though beyond about 20 eV a real band often breaks up into satellites. Levels that DFT puts deeper than 40 eV only keep DFT's energies, and are marked so. A level's make-up is Löwdin's, in the free atoms' orbitals.", "dipole_and_polarisability": "ωB97M-V without its VV10 term, in PySCF, with all electrons in x2c-TZVPPall and diffuse functions. The polarisability is the electronic part alone, from the dipole in small static fields."}, "checks_against_measurements": ["On 13 measured peak cross sections of main-group molecules (etchants, CO2 and halides of Si, Ga, Ge and Sn), BEB on Hartree–Fock's levels is off by a mean of 1.54 Å² (20.6%), and it misses the limits that were set beforehand (20% in values, 50% in their differences, and 85% of those with the right sign). Its mean signed error is -9.8%, and its largest is 3.71 Å². Its differences between related molecules are 38% off, and 10 of the 11 that are clearly not zero have the right sign. On those 13, BEB on G₀W₀'s levels is off by 22.7%, and misses the limits too. On 7 more (alcohols, oxides of nitrogen and C2H2), which are too few to judge, the two are off by 12.5% and 20.6%, or 16.1% and 19.5% with a rough value for SiMe4.", "The rates, and the cross sections away from the peak, aren't checked.", "On 240 measured photoelectron bands up to 20 eV, of 50 small closed-shell molecules with no metal (matched in order), G₀W₀ is off by a mean of 0.24 eV (1.6%) and at most 1.0 eV, which passes the limit of 3% that was set beforehand. On 58 measured first bands of closed shells, many with heavy atoms, G₀W₀ is off by a mean of 0.15 eV (1.3%) and at most 0.5 eV, which passes the limit of 3% that was set beforehand. Radicals' aren't checked.", "On 16 measured polarisabilities (of hydrides, halides, three metallocenes and OsO4), ωB97M-V is off by a mean of 0.31 Å³ (3.6%), which passes the limit of 6% that was set beforehand, as do its trends. It had no case like this one, so this counts as unchecked."], "vertical_ionisation_energy_eV": {"ωB97M-V": 10.18, "PBE0-D3(BJ)": 9.66, "r²SCAN-D4": 9.43, "B2GP-PLYP-D3(BJ)": 10.16, "CCSD(T)": 10.19}, "Hartree–Fock_orbitals_[binding_eV,kinetic_eV,electrons]": [[10.8, 18.7, 2, "moved to the ionisation energy"], [11.1, 20.5, 4], [11.3, 20.1, 4], [11.6, 19.5, 2], [12.7, 20.9, 4], [14.0, 46.0, 2], [14.9, 36.0, 2], [15.9, 32.9, 2], [16.2, 29.3, 2], [16.5, 28.3, 2], [19.1, 44.3, 2], [19.7, 39.0, 2], [20.3, 39.6, 2], [25.5, 43.8, 2], [27.3, 22.7, 2], [27.4, 20.4, 2], [28.0, 16.4, 2], [28.0, 39.0, 2], [33.7, 347.6, 10], [39.8, 70.1, 2], [124.8, 166.7, 6], [180.8, 88.5, 2], [308.2, 436.0, 4], [562.2, 794.4, 2]], "BEB_cross_section_Å²": {"12 eV": 0.773, "15 eV": 3.62, "20 eV": 8.41, "30 eV": 14.8, "50 eV": 19.9, "70 eV": 20.8, "100 eV": 20.0, "200 eV": 15.7, "500 eV": 9.23, "1000 eV": 5.64}, "its_peak": {"eV": 70, "Å²": 20.8}, "BEB_rate_coefficient_for_Maxwellian_electrons_m³_per_s": {"kT = 2 eV": {"value": 5.2e-16, "with_the_methods'_highest_and_lowest_ionisation_energies": [5.2e-16, 6.1e-16]}, "kT = 3 eV": {"value": 4.5e-15, "with_the_methods'_highest_and_lowest_ionisation_energies": [4.5e-15, 4.9e-15]}, "kT = 5 eV": {"value": 3e-14, "with_the_methods'_highest_and_lowest_ionisation_energies": [3e-14, 3.1e-14]}, "kT = 10 eV": {"value": 1.5e-13, "with_the_methods'_highest_and_lowest_ionisation_energies": [1.5e-13, 1.6e-13]}}, "on_G₀W₀'s_levels": {"G₀W₀_levels_[binding_eV,kinetic_eV,electrons,make-up]": [[10.3, 19.0, 2, "100% Br 4p"], [10.5, 21.4, 6, "98% Br 4p"], [10.7, 21.3, 2, "99% Br 4p"], [11.0, 21.6, 2, "87% Br 4p"], [11.9, 33.5, 2, "59% Br 4p, 22% O 2p"], [12.0, 20.9, 2, "81% Br 4p"], [12.6, 40.8, 2, "35% O 2p, 28% Br 4p"], [13.8, 42.9, 2, "29% O 2p, 23% Br 4p"], [15.0, 33.0, 2, "55% C 2p, 35% H 1s"], [15.2, 24.8, 2, "32% Br 4p, 22% C 2p"], [15.7, 28.8, 2, "60% C 2p, 36% H 1s"], [17.8, 45.5, 2, "39% C 2p, 37% O 2p"], [17.9, 36.5, 2, "43% C 2p, 33% O 2p"], [18.4, 38.8, 2, "37% O 2p, 30% C 2p"], [22.9, 47.6, 2, "34% C 2s, 34% H 1s"], [23.5, 48.0, 4, "72% Br 4s"], [24.0, 37.2, 2, "77% Br 4s"], [24.8, 43.8, 2, "36% C 2s, 21% H 1s"], [27.2, 332.8, 10, "94% Ga 3d"], [33.9, 69.5, 2, "62% O 2s"], [106.6, 165.5, 6, "100% Ga 3p", "DFT's"], [157.5, 87.8, 2, "100% Ga 3s", "DFT's"], [282.0, 435.6, 4, "99% C 1s", "DFT's"], [525.7, 793.8, 2, "100% O 1s", "DFT's"]], "BEB_cross_section_Å²": {"12 eV": 1.26, "15 eV": 4.58, "20 eV": 9.91, "30 eV": 16.9, "50 eV": 22.2, "70 eV": 23.0, "100 eV": 22.0, "200 eV": 17.2, "500 eV": 10.2, "1000 eV": 6.21}, "its_peak": {"eV": 68, "Å²": 23.0}, "BEB_rate_coefficient_for_Maxwellian_electrons_m³_per_s": {"kT = 2 eV": 7e-16, "kT = 3 eV": 5.7e-15, "kT = 5 eV": 3.6e-14, "kT = 10 eV": 1.7e-13}, "agreement": "Its first level, at 10.26 eV, is within 1% of ωB97M-V's vertical ionisation energy without its spin–orbit shift. Its peak is 11% above that on Hartree–Fock's levels, and its rate at kT = 3 eV is 26% above theirs."}, "in_ωB97M-V": {"dipole_moment_D": 5.57, "mean_polarisability_Å³": 18.3}, "atoms_in_ωB97X-D3(BJ)_Å": "Ga 0.000 0.000 0.000; Br 1.630 0.439 -1.540; Br -1.288 -1.861 -0.380; Br -1.067 1.799 0.917; C 1.994 -1.772 1.285; O 1.083 -0.694 1.580; C 0.349 -0.910 2.800; H 2.704 -1.868 2.120; H 1.431 -2.707 1.141; H 2.524 -1.502 0.365; H -0.280 -0.026 2.958; H 1.067 -1.019 3.626; H -0.276 -1.811 2.706", "run_times": ["ωB97X-D3(BJ) relaxations of a neutral species, with its vibrations, and its single points in four functionals and with spin–orbit coupling, and its ions at that structure, its Hartree–Fock orbitals and its dipole in small fields, in PySCF (13 atoms): 1,174 s on 8 vCPUs (AMD EPYC).", "ωB97X-D3(BJ) single points of a neutral and its cation, with the neutral's Hartree–Fock orbitals and G0W0 levels, in PySCF (13 atoms): 585 s on 8 vCPUs (AMD EPYC)."]}